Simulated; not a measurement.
{"formula": "In2O3", "space_group": "Ia-3", "property": "point defect", "of": {"defect": "interstitial Cl"}, "method": {"name": "HSE06 supercell at one k-point, with the atoms relaxed from where r²SCAN left them after a search in PBEsol, and corrected for its size, with r²SCAN's changes of energy in a larger supercell of 160 atoms", "program": "VASP 6.6.1, with our DFT code for the band gap and the permittivities, and pydefect 0.10.1 for the correction", "known_error": "This sort of defect wasn't checked systematically, but donors' levels deeper than 0.1 eV were 0.3 eV from measured ones on average, and anion vacancies' 0.5 eV; those tests had no larger supercell and no relaxation in the hybrid. This method failed a later check on impurities of many sorts, though it would have passed without the cases in Ge. It missed 11 of 52 measured levels, and we allowed at most a fifth. With each missed one put at a band edge, it was off by 17% of the gap on average, and a guess of mid-gap by 24%. That leaves out 54 more, which it hadn't settled or hadn't been run for. Of the 33 in hosts other than Ge it missed 2, and was off by 9%, against that guess's 24%."}, "notes": ["The search stops at a charge of +3, though the defect has more electrons to lose. So a level may be missing where the Fermi level is low.", "Each charge's spin was chosen at a k-point that splits degenerate levels, and in PBEsol unless another came close there, so a higher one may be the true one. Only its likeliest places were calculated, so a lower one may have been missed. Only the nearest neighbours are listed, so longer bonds may be left out.", "The remaining notes are on the crystal's structure and ground state.", "The gap of an oxide of Zn, Cd, In or tetravalent Sn in r²SCAN is often half the real one."], "caution": "Some of these results are doubtful; see the notes after them.", "values": {"host_band_gap_eV": 2.6, "stable_charges": [3, 1, -1], "further_charges_may_be_stable": true, "transition_levels": [{"charges": "+3/+1", "above_valence_band_eV": 0.46, "below_conduction_band_eV": 2.13}, {"charges": "+1/-1", "above_valence_band_eV": 1.72, "below_conduction_band_eV": 0.88}]}, "structure": {"cell": {"a": 10.158}, "sites": [["In", "8a", 0, 0, 0], ["In", "24d", 0.2839, 0, 0.25], ["O", "48e", 0.0954, 0.1402, 0.6321]], "relaxed_in": "r²SCAN", "starting_structure": "a measured one from the Crystallography Open Database"}, "ground_state": {"method": "r²SCAN", "program": "our DFT code", "energy_above_hull_meV_per_atom": 0, "magnetic_order": "none"}, "notes_on_the_results": {"notes": ["Charges from +3 to −1 were calculated, in a supercell of 80 atoms whose images lie 10.2 Å apart. There, at one mean-value k-point, away from Γ, VASP relaxed 20 defect structures with PBEsol, and then, with r²SCAN, the best at each charge that the defect held. A relaxation stops, often at its first step in the second functional, once it is predicted to gain under 4 meV more in the first or 8 meV in the second, and that gain is counted. One that runs out of steps may have up to 50 meV left. The size correction (after Kumagai and Oba) uses a static permittivity of 10.5.", "VASP then relaxed the perfect cell and five of the defect's structures in HSE06, on the same lattice. The perfect cell's atoms hardly moved. The valence-band top is the perfect cell's highest level, moved by r²SCAN's step from its k-point to the true top, and the gap of 2.6 eV is HSE06's by our DFT code.", "With r²SCAN, VASP also relaxed the states that are stable or nearly so in a larger supercell, of 160 atoms whose images lie 14.4 Å apart, and corrected them likewise. That changed their energies by +0.03 eV at +3, +0.05 eV at +2, −0.03 eV at +1, −0.07 eV at 0 and −0.18 eV at −1. HSE06 wasn't run in that cell, and its energies at those charges are given the same changes. A still larger cell might move a level by up to as much again, either way.", "As the Fermi level rises through the gap, the defect's charge goes from +3 to +1, then −1. (+3/+1) lies 0.46 eV above the valence-band top and 2.13 eV below the conduction-band bottom. It takes more than one electron at once (negative U), and there the charge +2 lies 0.25 eV higher. (+1/−1) lies 1.72 eV above the valence-band top and 0.88 eV below the conduction-band bottom. It takes more than one electron at once, but there the charge 0 lies 0.08 eV higher, so near that a negative U isn't shown.", "Counting from the valence-band top, the study from r²SCAN's energies, in the same gap, has (+3/+1) at 0.48 eV; (+1/0) at 1.72 eV; (0/−1) at 1.81 eV.", "At a charge of −1, it has 3 In at 2.43 Å and 6 O at 2.59 to 2.92 Å. At a charge of +1, it has 2 O at 1.79 to 1.99 Å, and one In atom has moved 0.8 Å away from it. At a charge of +3, it has 2 O at 1.57 to 1.84 Å, and one In atom has moved 1.5 Å away from it.", "The defect's own relaxation in HSE06 gained 0.25 eV at +3, 0.18 eV at +2, 0.05 eV at +1, 0.03 eV at 0 and 0.01 eV at −1.", "The following capture's numbers are only for information, and aren't settled, since one of its two states isn't counted as stable. At a charge of −1 the defect can capture a hole from the valence-band top, which frees 1.63 eV. The atoms then move, by 6.3 amu^½ Å in mass-weighted distance, and give 1.02 eV to phonons, so the emission peaks at 0.61 eV. Of that relaxation, 0.24 eV is the correction for the cell's size, mostly for the ions' polarisation beyond it. The motion and its forces are only those within the cell. By the forces that set off that motion, the phonons' mean energy is 30 meV, and so the Huang–Rhys factor is 34. That makes the band 0.41 eV wide at half its height in the cold, and 0.57 eV at 300 K. The two states' parabolas cross 0.09 eV up, which is the classical barrier to capture without light. Any error in HSE06's gap passes into these energies. This capture is at the level (0/−1), 1.63 eV above the valence-band top and 0.96 eV below the conduction-band bottom. That isn't among the levels above, since the state at a charge of 0 misses being stable by 0.08 eV where it comes nearest. In that state, with one unpaired electron and 64% of the atoms' spin on one O, it has 3 O at 2.27 to 2.62 Å and 3 In at 2.38 to 2.70 Å, and one O atom has moved 0.8 Å away from it.", "In the study in r²SCAN, the last hole at a charge of +3 is bound hardly more deeply, if at all, than one that traps itself in the perfect crystal, which gains 0.34 eV with its self-interaction avoided. So it may belong or pass to the host, and that charge may not be stable. HSE06 often makes so wide a gap too narrow, by a few tenths of an eV or, in the widest, by over 2 eV, so levels may lie further from one edge or both than is given, and one just inside the true gap may be missed.", "The functionals r²SCAN, HSE06 and DD-RSH-CAM agree that this defect can turn positive (a donor level) or negative (an acceptor level), but not on its charges: in r²SCAN and DD-RSH-CAM it is stable at a charge of +3, +1, 0 and −1; in HSE06 at +3, +1 and −1. A level counts here however deep it is, and needn't dope the crystal. Further charges may be stable in each. Of the levels that can be compared, (+3/+1) differs most: r²SCAN, HSE06 and DD-RSH-CAM put it 18%, 18% and 41% of the way up their gaps, and differ by 23% of the gap. These results aren't independent: each hybrid starts from r²SCAN's structures and spins and tries no other charge, and r²SCAN takes HSE06's band edges.", "Across a series of dopants between the atoms in this crystal, r²SCAN and HSE06 agree on the trend of the levels that both give as values. Among 5 dopants, 11 pairs of those levels have the same charges and lie at least 5% of the gap apart in some functional, and both put 11 of these pairs in the same order. That leaves out any level that one of them doesn't settle, on which they may agree less. On whether a dopant can turn positive, negative, both or neither anywhere in the gap, they agree for 7 of the 7 whose stable charges both give. DD-RSH-CAM has too few of those levels to be compared."]}, "run_times": {"this_property": ["Our DFT code, r²SCAN single point (40 atoms, 3×3×3 k-mesh): 7 s on 4 vCPUs (AMD EPYC).", "Our DFT code, HSE06 single point with band energies (40 atoms, 3×3×3 k-mesh, bands at 4 k-points): 1.7 min on 32 vCPUs (AMD EPYC).", "Our DFT code, r²SCAN single point with band energies (40 atoms, 32 k-points, bands at 4 k-points): 18 s on 4 vCPUs (AMD EPYC).", "Our DFT code, r²SCAN DFPT Γ-point phonons, permittivity and Born charges with their ground state (40 atoms, 3×3×3 k-mesh, further k-points of its own for the field's response): 2.6 min on 16 vCPUs (AMD EPYC).", "pydefect, finite-size charge corrections, 31 runs: 2 to 4 s each on 4 vCPUs (AMD EPYC), summing to 1.9 min.", "Its runs, timed or not, include those on the perfect crystal, and the semilocal search for the defect's structures."]}}